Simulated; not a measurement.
{"formula": "BaBi2O4", "space_group": "R-3m", "property": "Seebeck coefficient against doping and temperature", "of": {"carriers": "electrons"}, "method": {"name": "Boltzmann equation at a constant relaxation time, on HSE06's bands with spin–orbit coupling, as our own script fitted them to its levels and r²SCAN's", "program": "The DFT code and BoltzTraP2 26.3.1", "known_error": "In our only tests with gaps over 1 eV in r²SCAN, on three oxides and TiCoSb, whose gaps reach 2.2 eV, it fell short of all 14 measured coefficients, typically by a third. Our checks add no k-points between the lines that a note describes, so a value can occasionally be off by several times what they show, above all where many bands cross near an edge, as in a supercell."}, "notes": ["Each mass is that of one parabolic band with as many electrons and the same conductivity or Seebeck coefficient.", "The values without an axis are for grains of all orientations side by side.", "While one sign of carrier conducts, the coefficient depends on how the relaxation time changes with energy, and not on its length. The second set of values has scattering in proportion to the density of states, which in doped crystals missed measurements by more, nearly always falling short, and sometimes had the wrong sign.", "Doping only moves the Fermi level in the static crystal's bands, which is crude at 10²¹ per cm³. Phonon drag and polarons are left out, and whether the crystal can be so doped or so heated isn't calculated.", "The remaining notes are on the crystal's structure and ground state.", "Without spin–orbit coupling, a wide gap in r²SCAN+rVV10 of an oxide of Bi is typically within about 10% of the measured edge of absorption."], "caution": "Some of these results are doubtful; see the notes after them.", "structure": {"cell": {"a": 4.024, "c": 30.299}, "sites": [["Ba", "3a", 0, 0, 0], ["Bi", "6c", 0, 0, 0.2242], ["O", "6c", 0, 0, 0.1093], ["O", "6c", 0, 0, 0.2907]], "relaxed_in": "r²SCAN+rVV10", "starting_structure": "a calculated one from the Alexandria database"}, "values": {"net_doping_per_cm3": [1e+18, 1e+19, 1e+20, 1e+21], "seebeck_coefficient_microvolt_per_K": {"300 K": [-716, -518, -321, -135], "600 K": [-780, -582, -384, -186], "900 K": [-806, -608, -409, -209]}, "seebeck_coefficient_with_scattering_by_density_of_states_microvolt_per_K": {"300 K": [-684, -486, -291, -121], "600 K": [-766, -568, -370, -179], "900 K": [-814, -615, -417, -224]}, "seebeck_coefficient_by_axis_microvolt_per_K": {"a": {"300 K": [-723, -525, -328, -139], "600 K": [-784, -586, -388, -189], "900 K": [-809, -610, -412, -211]}, "c": {"300 K": [-656, -458, -260, -70], "600 K": [-716, -518, -320, -123], "900 K": [-747, -548, -350, -150]}}, "conductivity_over_relaxation_time_1e18_per_ohm_m_s": {"300 K": [0.0099, 0.099, 0.98, 9.3], "600 K": [0.0089, 0.089, 0.88, 8.5], "900 K": [0.0079, 0.079, 0.79, 7.6]}, "conductivity_over_relaxation_time_by_axis_1e18_per_ohm_m_s": {"a": {"300 K": [0.013, 0.13, 1.3, 13], "600 K": [0.012, 0.12, 1.2, 12], "900 K": [0.011, 0.11, 1.1, 11]}, "c": {"300 K": [0.003, 0.03, 0.29, 1.8], "600 K": [0.0016, 0.016, 0.16, 1.2], "900 K": [0.0011, 0.011, 0.11, 0.88]}}, "fermi_level_above_the_conduction_band_bottom_eV": {"300 K": [-0.15, -0.09, -0.03, 0.05], "600 K": [-0.36, -0.24, -0.12, 0.02], "900 K": [-0.58, -0.4, -0.22, -0.02]}, "conductivity_mass_in_electron_masses": {"300 K": [2.9, 2.9, 2.9, 3.0], "600 K": [3.2, 3.2, 3.2, 3.3], "900 K": [3.6, 3.6, 3.6, 3.7]}, "seebeck_mass_in_electron_masses": {"300 K": [5.6, 5.6, 5.6, 5.2], "600 K": [4.6, 4.6, 4.6, 4.2], "900 K": [3.7, 3.7, 3.7, 3.5]}, "highest_power_factor_over_relaxation_time_1e10_W_per_m_K2_s": {"300 K": 17, "600 K": 29, "900 K": 33}, "doping_at_that_power_factor_per_cm3": {"300 K": 7e+20, "600 K": 1e+21, "900 K": 1e+21}, "seebeck_coefficient_at_that_power_factor_microvolt_per_K": {"300 K": -161, "600 K": -186, "900 K": -209}, "gap_of_these_bands_eV": 3.01}, "ground_state": {"method": "r²SCAN+rVV10", "program": "dft", "energy_above_hull_meV_per_atom": 96, "magnetic_order": "none"}, "notes_on_the_results": {"notes": ["The bands are r²SCAN's, corrected by a fit to HSE06's own levels at 48 k-points. Near the edges the fit misses a point that is left out of it by about 2 meV, on average.", "The bands have a gap of 3.01 eV, against a gap of 2.50 eV in r²SCAN with spin–orbit coupling.", "Within 0.3 eV of their bottom, the conduction bands have minima at the zone-boundary point k = (0, 0.5, 1) (3 valleys). Here k is in the reciprocal axes of the conventional cell. Valleys with a barrier of under 15 meV between them count as one. Where two bands cross, the interpolation can make the crossing look like a valley.", "The sums count the calculated bands' states within 1.2 eV of the band edges, with BoltzTraP2's limit on the Fermi function's argument (fd._FD_XMAX) set to 60. For the second set, our script finds the mean squared velocity at each energy in bins of 0.005 meV, on up to eight randomly shifted k-meshes.", "BoltzTraP2 interpolated the bands from 825 k-points that symmetry leaves distinct, and misses further points near the edges by about 1 meV. The crystal's lattice planes lie up to 10.1 Å apart, so each k-point near a band edge was put on a line of 16 across the zone, at right angles to those planes. As a check, the sums were repeated with lines of half as many, and with a Fourier series that is smoother from one line to the next, each time with other random shifts. That changes the given tables of Seebeck coefficients and conductivities by 1% or less, with a coefficient's size taken as at least 86 μV/K and at most 500.", "The highest power factor is sought among the dopings of 10¹⁷ to 10²¹ per cm³ that give the coefficient the carriers' own sign, and leave the Fermi level within 0.5 eV of the gap. At 600 and 900 K it is still rising at one of those limits.", "The remaining notes are on the crystal's structure and ground state.", "The crystal lies 96 meV per atom above another structure of this formula, one built by analogy with a form of SrBi₂O₄, in space group C2/m."]}, "run_times": {"this_property": ["r²SCAN single point, 2 runs (7 atoms): 5 s (100 k-points) and 7 s (338 k-points) on 4 vCPUs (AMD EPYC).", "r²SCAN single point with band energies, 2 runs (7 atoms, 100 k-points): 6 s (bands at 12 k-points) and 8 s (bands at 61 k-points) on 4 vCPUs (AMD EPYC).", "r²SCAN+SOC single point with band energies, 3 runs (7 atoms, 100 k-points): from 12 s (bands at 42 k-points) to 20 s (bands at 128 k-points) on 16 vCPUs (Intel Xeon), summing to 48 s.", "r²SCAN+SOC single point with band energies, 2 runs (7 atoms, 100 k-points): 16 s (bands at 8 k-points) and 20 s (bands at 16 k-points) on 4 vCPUs (Intel Xeon).", "Gaussian-process model of a hybrid's correction to the bands, 3 runs: 1 to 2 s each on 4 vCPUs (AMD EPYC), summing to 4 s.", "HSE06+SOC single point with band energies, 2 runs (7 atoms, 49 k-points, light settings): 73 s (bands at 22 k-points) and 77 s (bands at 18 k-points) on 16 vCPUs (Intel Xeon).", "r²SCAN+SOC single point with band energies, 4 runs (7 atoms, 100 k-points): from 11 s (bands at 165 k-points) to 16 s (bands at 164 k-points) on 16 vCPUs (Intel Xeon), summing to 57 s.", "BoltzTraP2, band interpolation and Boltzmann transport, 3 runs (7 atoms, 4 bands): from 7 s (421 irreducible k-points) to 19 s (825 irreducible k-points) on 4 vCPUs (AMD EPYC), summing to 37 s.", "BoltzTraP2, band interpolation and search for valleys (7 atoms, 4 bands, 173 irreducible k-points): 3 s on 4 vCPUs (AMD EPYC).", "Together these used 75 vCPU-minutes."]}}